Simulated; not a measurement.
{"formula": "La2Ti2O7", "space_group": "P2_1", "property": "relaxed structure and ground state", "method": {"name": "r²SCAN+rVV10", "program": "dft", "in_general": "The crystal is relaxed with density functional theory in a plane-wave PAW code, using r²SCAN+rVV10, with spin. That is r²SCAN, a meta-GGA functional, with the nonlocal rVV10 term for dispersion forces. DFT starts from a learned potential's guess (PET-MAD or PET-OMat) where that lies near the starting structure, and from the starting structure too where the guess goes far. A few collinear magnetic orders are tried wherever a moment survives, and the relaxation keeps the starting symmetry unless such an order lowers it. All this is at 0 K, for perfectly ordered crystals, without zero-point energy, spin–orbit coupling or a Hubbard U."}, "structure": {"cell": {"a": 7.782, "b": 5.54, "c": 12.992, "beta": 98.63}, "sites": [["La", "2a", 0.1477, 0, 0.084], ["La", "2a", 0.2263, 0.5857, 0.4015], ["La", "2a", 0.2791, 0.0913, 0.6147], ["La", "2a", 0.3504, 0.5408, 0.8904], ["Ti", "2a", 0.0317, 0.5802, 0.6191], ["Ti", "2a", 0.0783, 0.0509, 0.8234], ["Ti", "2a", 0.4171, 0.5474, 0.1734], ["Ti", "2a", 0.4724, 0.0814, 0.3793], ["O", "2a", 0.0318, 0.3232, 0.5172], ["O", "2a", 0.0304, 0.8902, 0.6864], ["O", "2a", 0.0875, 0.7897, 0.9089], ["O", "2a", 0.1025, 0.38, 0.7272], ["O", "2a", 0.1211, 0.2716, 0.9313], ["O", "2a", 0.1741, 0.6265, 0.1954], ["O", "2a", 0.2233, 0.0467, 0.3923], ["O", "2a", 0.2734, 0.6529, 0.5936], ["O", "2a", 0.3274, 0.0175, 0.809], ["O", "2a", 0.3838, 0.2769, 0.1004], ["O", "2a", 0.4024, 0.7629, 0.0605], ["O", "2a", 0.4385, 0.3944, 0.3148], ["O", "2a", 0.4773, 0.3226, 0.519], ["O", "2a", 0.4883, 0.8858, 0.2698]], "relaxed_in": "r²SCAN+rVV10", "starting_structure": "a measured one from the Crystallography Open Database", "before_relaxation": {"space_group": "P2_1", "cell": {"a": 7.8, "b": 5.546, "c": 13.011, "beta": 98.6}, "sites": [["La", "2a", 0.1475, 0, 0.0836], ["La", "2a", 0.2259, 0.587, 0.4007], ["La", "2a", 0.2789, 0.0913, 0.6138], ["La", "2a", 0.3502, 0.5387, 0.8909], ["Ti", "2a", 0.032, 0.5783, 0.6191], ["Ti", "2a", 0.078, 0.0467, 0.8228], ["Ti", "2a", 0.4167, 0.5438, 0.1737], ["Ti", "2a", 0.4729, 0.0815, 0.38], ["O", "2a", 0.03, 0.3173, 0.516], ["O", "2a", 0.033, 0.8813, 0.687], ["O", "2a", 0.089, 0.7873, 0.909], ["O", "2a", 0.098, 0.3723, 0.726], ["O", "2a", 0.121, 0.2633, 0.932], ["O", "2a", 0.175, 0.6203, 0.2], ["O", "2a", 0.224, 0.0423, 0.391], ["O", "2a", 0.275, 0.6433, 0.59], ["O", "2a", 0.327, 0.0183, 0.812], ["O", "2a", 0.387, 0.2723, 0.102], ["O", "2a", 0.401, 0.7523, 0.06], ["O", "2a", 0.441, 0.3863, 0.311], ["O", "2a", 0.479, 0.3153, 0.52], ["O", "2a", 0.483, 0.8783, 0.271]]}}, "values": {"volume_Å3_per_atom": 12.59, "density_g_per_cm3": 5.82, "formation_energy_eV_per_atom": -3.701, "cohesive_energy_eV_per_atom": 7.18, "band_gap_eV": 3.29, "least_direct_gap_eV": 3.31, "magnetic_order": "none"}, "measured": ["Measured at an unlisted temperature: a = 7.800 Å, b = 5.546 Å, c = 13.011 Å and β = 98.60° (Gasperin, Acta Crystallographica B, 1975; COD 1001022). The relaxed volume is 0.5% smaller. In the measured cell, the relaxed fractional coordinates put every atom within 0.06 Å of its measured place."], "notes_on_the_results": {"notes": ["Relaxed La₂Ti₂O₇: space group P2_1, 44 atoms in the primitive cell, 12.59 Å³ per atom, 5.82 g/cm³", "Neighbours: La1 has 7 O at 2.38 to 2.54 Å [2 more O at 3.37 to 3.42 Å]. La2 has 10 O at 2.38 to 2.99 Å [2 more O at 3.27 to 3.30 Å]. La3 has 9 O at 2.44 to 2.87 Å [3 more O at 3.12 to 3.13 Å]. La4 has 10 O at 2.44 to 3.08 Å. Ti1 has 6 O at 1.81 to 2.22 Å [TiO₆ octahedron, uneven bonds, angles 79 to 102°]. Ti2, Ti3 and Ti4 have 6 O (5 at 1.77 to 2.01 and 1 at 2.23 to 2.28 Å) [TiO₆ octahedron, uneven bonds, angles 79 to 103°]. O1 and O13 have 2 Ti (1 at 1.94 to 1.95 and 1 at 2.22 to 2.25 Å) (164 to 165° apart) and 3 La at 2.48 to 2.74 Å. O2, O6, O8 and O12 have 2 Ti at 1.93 to 2.01 Å (140 to 151° apart) and 2 La at 2.38 to 2.66 Å. O3, O5 and O11 have 1 Ti at 1.82 to 1.88 Å and 3 La at 2.43 to 2.54 Å. O4 and O14 have 2 Ti (1 at 1.81 and 1 at 2.23 to 2.28 Å) (153° apart) and 2 La at 2.68 to 2.79 Å. O7 and O9 have 2 Ti at 1.97 to 1.98 Å (164 to 166° apart) and 3 La (1 at 2.53 to 2.56 and 2 at 2.84 to 3.08 Å). O10 has 1 Ti at 1.77 Å and 3 La (1 at 2.38, 1 at 2.44 and 1 at 3.07 Å). The shortest La–Ti distance is 3.33 Å, Ti–Ti 3.70 Å and La–La 3.87 Å.", "Formation energy: −3.701 eV per atom, from double hcp La (space group P6_3/mmc), ω-Ti (space group P6/mmm, lower in r²SCAN+rVV10 than its usual form) and O₂ molecules.", "Magnetism: no moments survive from a start with parallel spins.", "Band gap (r²SCAN+rVV10): 3.29 eV, indirect, from a point near k = (0, 0.17, 0) to Γ. At their nearest, the two edges' k-points lie 0.19 Å⁻¹ apart. The least direct gap is 3.31 eV, at Γ. Here k is in the reciprocal axes of the conventional cell."]}, "run_times": {"this_calculation": ["The learned potential PET-MAD, first guess at the structure, which DFT may not use (44 atoms): 22 s on 4 vCPUs (AMD EPYC).", "r²SCAN+rVV10 single point, 2 runs (44 atoms): 28 s (18 k-points, spin-polarised) and 36 s (80 k-points) on 16 vCPUs (AMD EPYC).", "r²SCAN+rVV10 relaxation (44 atoms, 18 k-points, 7 steps): 26 s on 16 vCPUs (Intel Xeon).", "r²SCAN+rVV10 single point with band energies, 2 runs (44 atoms, 18 k-points): 26 s (bands at 15 k-points) and 58 s (bands at 72 k-points) on 16 vCPUs (Intel Xeon).", "Together these used 48 vCPU-minutes."]}}